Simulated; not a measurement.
{"formula": "LaInGeS4", "space_group": "P2_1", "property": "Seebeck coefficient against doping and temperature", "of": {"carriers": "electrons"}, "method": {"name": "Boltzmann equation at a constant relaxation time, on HSE06's bands with spin–orbit coupling, as our own script fitted them to its levels and r²SCAN's", "program": "The DFT code and BoltzTraP2 26.3.1", "known_error": "In our only tests with gaps over 1 eV in r²SCAN, on three oxides and TiCoSb, whose gaps reach 2.2 eV, it fell short of all 14 measured coefficients, typically by a third. Our checks add no k-points between the lines that a note describes, so a value can occasionally be off by several times what they show, above all where many bands cross near an edge, as in a supercell."}, "notes": ["Each mass is that of one parabolic band with as many electrons and the same conductivity or Seebeck coefficient.", "The values without an axis are for grains of all orientations side by side. In so low a symmetry the axes are the conductivity's principal ones, which are found anew at each doping and temperature.", "While one sign of carrier conducts, the coefficient depends on how the relaxation time changes with energy, and not on its length. The second set of values has scattering in proportion to the density of states, which in doped crystals missed measurements by more, nearly always falling short, and sometimes had the wrong sign.", "The highest power factor is sought among the dopings of 10¹⁷ to 10²¹ per cm³ that give the coefficient the carriers' own sign, and leave the Fermi level within 0.5 eV of the gap.", "Doping only moves the Fermi level in the static crystal's bands, which is crude at 10²¹ per cm³. Phonon drag and polarons are left out, and whether the crystal can be so doped or so heated isn't calculated.", "The remaining notes are on the crystal's structure and ground state.", "The gap in r²SCAN+rVV10 is typically 20 to 30% too narrow, by our tests."], "caution": "The crystal's structure or ground state is in some doubt; see the notes after the results.", "values": {"net_doping_per_cm3": [1e+18, 1e+19, 1e+20, 1e+21], "seebeck_coefficient_microvolt_per_K": {"300 K": [-546, -352, -177, -39], "600 K": [-642, -444, -251, -74], "900 K": [-685, -487, -290, -103]}, "seebeck_coefficient_with_scattering_by_density_of_states_microvolt_per_K": {"300 K": [-445, -252, -101, -30], "600 K": [-571, -374, -192, -56], "900 K": [-635, -437, -245, -80]}, "seebeck_coefficient_by_axis_microvolt_per_K": {"best conducting": {"300 K": [-544, -350, -180, -43], "600 K": [-649, -451, -258, -84], "900 K": [-695, -497, -300, -115]}, "second": {"300 K": [-541, -346, -167, -32], "600 K": [-624, -426, -231, -60], "900 K": [-664, -466, -269, -88]}, "third": {"300 K": [-559, -365, -192, -39], "600 K": [-658, -460, -265, -70], "900 K": [-693, -495, -297, -94]}}, "conductivity_over_relaxation_time_1e18_per_ohm_m_s": {"300 K": [0.032, 0.32, 3.0, 22], "600 K": [0.027, 0.26, 2.6, 20], "900 K": [0.023, 0.23, 2.2, 18]}, "conductivity_over_relaxation_time_by_axis_1e18_per_ohm_m_s": {"best conducting": {"300 K": [0.042, 0.42, 3.9, 31], "600 K": [0.036, 0.36, 3.5, 29], "900 K": [0.032, 0.32, 3.1, 27]}, "second": {"300 K": [0.035, 0.35, 3.3, 18], "600 K": [0.027, 0.26, 2.5, 16], "900 K": [0.021, 0.21, 2.0, 14]}, "third": {"300 K": [0.018, 0.18, 1.8, 16], "600 K": [0.017, 0.17, 1.7, 14], "900 K": [0.016, 0.15, 1.5, 13]}}, "fermi_level_above_the_conduction_band_bottom_eV": {"300 K": [-0.09, -0.03, 0.05, 0.2], "600 K": [-0.25, -0.13, 0.0, 0.19], "900 K": [-0.43, -0.26, -0.07, 0.18]}, "conductivity_mass_in_electron_masses": {"300 K": [0.89, 0.89, 0.94, 1.3], "600 K": [1.1, 1.1, 1.1, 1.4], "900 K": [1.2, 1.2, 1.3, 1.6]}, "seebeck_mass_in_electron_masses": {"300 K": [1.5, 1.5, 1.7, 1.3], "600 K": [1.6, 1.6, 1.6, 1.3], "900 K": [1.5, 1.5, 1.5, 1.2]}, "highest_power_factor_over_relaxation_time_1e10_W_per_m_K2_s": {"300 K": 9.9, "600 K": 19, "900 K": 25}, "doping_at_that_power_factor_per_cm3": {"300 K": 2e+20, "600 K": 3e+20, "900 K": 4e+20}, "seebeck_coefficient_at_that_power_factor_microvolt_per_K": {"300 K": -142, "600 K": -171, "900 K": -178}, "gap_of_these_bands_eV": 2.16}, "structure": {"cell": {"a": 6.658, "b": 6.712, "c": 8.517, "beta": 107.42}, "sites": [["La", "2a", 0.2355, 0, 0.0554], ["In", "2a", 0.2801, 0.0933, 0.5676], ["Ge", "2a", 0.2111, 0.5316, 0.8064], ["S", "2a", 0.0244, 0.2744, 0.2364], ["S", "2a", 0.0147, 0.2599, 0.7778], ["S", "2a", 0.4046, 0.5675, 0.0688], ["S", "2a", 0.4103, 0.5181, 0.6423]], "relaxed_in": "r²SCAN+rVV10", "starting_structure": "a calculated one from the Open Quantum Materials Database"}, "ground_state": {"method": "r²SCAN+rVV10", "program": "dft", "energy_above_hull_meV_per_atom": 126, "magnetic_order": "none"}, "notes_on_the_results": {"notes": ["The bands are r²SCAN's, corrected by a fit to HSE06's own levels at 48 k-points. Near the edges the fit misses a point that is left out of it by about 6 meV, on average.", "The bands have a gap of 2.16 eV, against a gap of 1.73 eV in r²SCAN with spin–orbit coupling. HSE06 places f bands only roughly, so these results would be unreliable if the narrow f bands of La lay near a band edge, which this calculation doesn't tell.", "Within 0.3 eV of their bottom, the conduction bands have minima at the zone-boundary point k = (0.5, 0, −0.5) (one valley) and at a point near k = (0.12, 0, −0.25) (2 valleys, 0.04 eV higher). Here k is in the reciprocal axes of the conventional cell. Valleys with a barrier of under 15 meV between them count as one. Where two bands cross, the interpolation can make the crossing look like a valley.", "The sums count the calculated bands' states within 1.2 eV of the band edges, with BoltzTraP2's limit on the Fermi function's argument (fd._FD_XMAX) set to 60. For the second set, our script finds the mean squared velocity at each energy in bins of 0.005 meV, on up to eight randomly shifted k-meshes.", "BoltzTraP2 interpolated the bands from 3,794 k-points that symmetry leaves distinct, and misses further points near the edges by about 1 meV. The crystal's lattice planes lie up to 8.1 Å apart, so each k-point near a band edge was put on a line of 16 across the zone, at right angles to those planes. As a check, the sums were repeated with lines of half as many, and with a Fourier series that is smoother from one line to the next, each time with other random shifts. That changes the given tables of Seebeck coefficients and conductivities by 1% or less, with a coefficient's size taken as at least 86 μV/K and at most 500.", "The remaining notes are on the crystal's structure and ground state.", "The crystal's relaxation moved far from the starting structure."]}, "run_times": {"this_property": ["r²SCAN single point (14 atoms, 24 k-points): 12 s on 4 vCPUs (AMD EPYC).", "r²SCAN single point (14 atoms, 120 k-points): 12 s on 16 vCPUs (AMD EPYC).", "r²SCAN single point with band energies, 2 runs (14 atoms, 24 k-points): 17 s (bands at 74 k-points) and 19 s (bands at 85 k-points) on 16 vCPUs (AMD EPYC).", "r²SCAN+SOC single point with band energies, 9 runs (14 atoms, 24 k-points): from 20 s (bands at 5 k-points) to 2.1 min (bands at 97 k-points) on 16 vCPUs (Intel Xeon), summing to 9.4 min.", "Gaussian-process model of a hybrid's correction to the bands, 4 runs: 2 to 4 s each on 4 vCPUs (AMD EPYC), summing to 12 s.", "HSE06+SOC single point with band energies, 3 runs (14 atoms, 12 k-points, light settings): from 5.1 min (bands at 12 k-points) to 11 min (bands at 18 k-points) on 16 vCPUs (Intel Xeon), summing to 21 min.", "r²SCAN+SOC single point with band energies, 33 runs (14 atoms, 24 k-points): from 95 s to 13 min (both of those: bands at 104 k-points) on 16 vCPUs (Intel Xeon), summing to 2.4 h.", "BoltzTraP2, band interpolation and Boltzmann transport (14 atoms, 14 bands, 3,794 irreducible k-points): 3.2 min on 16 vCPUs (Intel Xeon).", "BoltzTraP2, band interpolation and Boltzmann transport, 2 runs (14 atoms, 14 bands): 1.8 min (1,906 irreducible k-points) and 2.3 min (3,794 irreducible k-points) on 4 vCPUs (AMD EPYC).", "BoltzTraP2, band interpolation and search for valleys (14 atoms, 14 bands, 357 irreducible k-points): 21 s on 4 vCPUs (AMD EPYC).", "Together these used 48 vCPU-hours."]}}